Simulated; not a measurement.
{"formula": "Rb2K2HgBi2", "space_group": "R-3m", "property": "relaxed structure and formation energy", "method": {"name": "r²SCAN+rVV10", "program": "our DFT code"}, "notes": ["A learned potential took the relaxation's first steps, and DFT finished it. No distortion of lower symmetry was looked for, except any that an order of spins or orbitals brings, so the crystal may be unstable against one.", "The values with spin–orbit coupling rest on a further run, with no atom moved. All the others leave it out. In our tests on six compounds, our DFT code and VASP differed by 0.01 eV per atom on average in the coupling's effect on the formation energy.", "The hull is built from a list of measured and predicted phases of these elements, in the same method. Most of those were relaxed by a learned potential and then loosely by DFT, which in a few left the potential's cell as it was.", "Without spin–orbit coupling, which lowers free atoms of Tl, Pb, Bi and Po, the cohesive energy is too high.", "Our list of phases has no other structure of this formula, so none was compared.", "Its two gaps alone don't show whether spin–orbit coupling has inverted the bands.", "Without spin–orbit coupling, the gap in r²SCAN+rVV10 of a compound of Pb, Bi or Po can be far wider than the real one, as it is in PbTe and Bi₂Te₃.", "With spin–orbit coupling a gap in r²SCAN+rVV10 is usually too narrow, unless the bands are inverted, so it needn't be nearer the real one than the gap without."], "structure": {"cell": {"a": 6.185, "c": 30.037}, "sites": [["Rb", "6c", 0, 0, 0.3806], ["K", "6c", 0, 0, 0.2085], ["Hg", "3a", 0, 0, 0], ["Bi", "6c", 0, 0, 0.0914]], "relaxed_in": "r²SCAN+rVV10", "before_relaxation": {"source": "a calculated one from the Open Quantum Materials Database", "space_group": "R-3m", "cell": {"a": 6.29, "c": 30.494}, "sites": [["Rb", "6c", 0, 0, 0.3861], ["K", "6c", 0, 0, 0.2089], ["Hg", "3a", 0, 0, 0], ["Bi", "6c", 0, 0, 0.0916]]}}, "values": {"formation_energy_eV_per_atom": -0.475, "energy_above_hull_meV_per_atom": 5, "cohesive_energy_eV_per_atom": 1.81, "band_gap_eV": 0.71, "gap_is_direct": false, "least_direct_gap_eV": 0.81, "density_g_per_cm3": 4.34, "volume_Å3_per_atom": 47.38, "magnetic_order": "none", "formation_energy_with_spin_orbit_eV_per_atom": -0.488, "band_gap_with_spin_orbit_eV": 0.39, "least_direct_gap_with_spin_orbit_eV": 0.39, "dimensions_of_bonding": 3, "is_polar": false, "nearest_neighbours_Å": {"Hg–Bi": 2.74, "K–Bi": 3.52, "Rb–Bi": 3.81}, "neighbours": {"Rb": "3 Bi at 3.81 Å, 3 Hg at 3.84 Å, 3 K at 4.26 Å and 3 Rb at 4.56 Å", "K": "4 Bi (1 at 3.52 and 3 at 3.71 Å), 3 Rb at 4.26 Å and 3 K at 4.37 Å", "Hg": "2 Bi at 2.74 Å (180° apart) and 6 Rb at 3.84 Å", "Bi": "1 Hg at 2.74 Å, 4 K (1 at 3.52 and 3 at 3.71 Å) and 3 Rb at 3.81 Å"}, "lowest_mixture_of_other_formulas": [{"formula": "K4HgBi2", "space_group": "C222_1", "share_of_atoms": 0.5, "formation_energy_eV_per_atom": -0.484, "structure_is_by_analogy": true}, {"formula": "Rb4HgBi2", "space_group": "R-3m", "share_of_atoms": 0.5, "formation_energy_eV_per_atom": -0.476, "structure_is_from": "OQMD"}], "energy_above_that_mixture_meV_per_atom": 5}, "notes_on_the_results": {"notes": ["The formation energy is relative to bcc Rb, bcc K, solid Hg and rhombohedral Bi.", "No moments survive from a start with parallel spins.", "The band gap is indirect, from the zone-boundary point k = (0, 0.5, 1) to Γ. The least direct gap lies at Γ. Here k is in the reciprocal axes of the conventional cell."], "on_the_method": {"known_error": "On compounds with a large volume per atom in our tests, it missed measured formation enthalpies by 0.06 eV per atom and volumes by 1.7% on average. Its competing phases and elements may have used any of our builds. Put on one zero, their energies agreed within 0.13 meV per atom in nine of ten, but about one magnetic run in fifty ended in another state."}}, "run_times": {"relaxation_and_ground_state": ["The learned potential PET-MAD, first guess at the structure, which DFT may not use (7 atoms): 17 s on 4 vCPUs (Intel Xeon).", "Our DFT code, r²SCAN+rVV10 single point, 3 runs (7 atoms): from 12 s (32 k-points) to 14 s (32 k-points, spin-polarised) on 4 vCPUs, summing to 39 s.", "Our DFT code, r²SCAN+rVV10 relaxation (7 atoms, 64 k-points, 6 steps): 24 s on 4 vCPUs (Intel Xeon).", "Our DFT code, r²SCAN+rVV10 relaxation (7 atoms, 108 k-points, 2 steps): 8 s on 16 vCPUs (AMD EPYC).", "Our DFT code, r²SCAN+rVV10 single point with band energies, 2 runs (7 atoms, 64 k-points): 12 s (bands at 21 k-points) and 25 s (bands at 48 k-points) on 4 vCPUs (Intel Xeon).", "Our DFT code, r²SCAN+rVV10+SOC single point with band energies, 2 runs (7 atoms, 32 k-points): 5 s (bands at 10 k-points) and 8 s (with a search for the band edges over many further k-points) on 16 vCPUs (AMD EPYC).", "Together these used 13 vCPU-minutes."]}}